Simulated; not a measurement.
{"formula": "ScCo2Al", "space_group": "Fm-3m", "property": "relaxed structure and formation energy", "method": {"name": "r²SCAN", "program": "dft", "known_error": "On magnetic metals in our tests, it missed measured formation enthalpies by 0.08 eV per atom and volumes by 2% on average. Its competing phases and elements may have used any of our builds. Put on one zero, their energies agreed within 0.13 meV per atom in nine of ten, but about one magnetic run in fifty ended in another state."}, "notes": ["A learned potential took the relaxation's first steps, and DFT finished it. No distortion of lower symmetry was looked for, except any that an order of spins or orbitals brings, so the crystal may be unstable against one.", "The hull is built from a list of measured and predicted phases of these elements, in the same method. Most of those were relaxed by a learned potential and then loosely by DFT, which in a few left the potential's cell as it was.", "In our tests the cohesive energies of 22 transition metals missed by 0.4 eV per atom on average, and a compound carries its elements' errors in proportion.", "The states at the Fermi level are averaged over about 0.1 eV.", "The formation energy is relative to hcp Sc (ferromagnetic in r²SCAN, unlike the real metal; the moments lower that metal by about 40 meV per Sc atom), ferromagnetic fcc Co (lower in r²SCAN than its usual form) and fcc Al.", "Our list of phases has no other structure of this formula, so none was compared.", "The relaxed crystal is itself among the listed phases, one from the Materials Project.", "r²SCAN puts the magnetic metals Cr, Fe and Co too low in energy beside many of their compounds, so one that has been made can seem unstable, most of all where that element is among its competing phases. In our tests, the formation energies of CoSb, Co₂P, Zr₂Co, HfCo₂, FeGe, FeSi and Cr₃Si lay about 0.1 to 0.2 eV per atom above measured ones, but those of Pt's alloys with Cr or Fe (CrPt₃, FePt, FePt₃ and Fe₃Pt) lay about as far below.", "r²SCAN can give a metal moments that are too large, or that the real one lacks, and can choose the wrong order."], "caution": "Some of these results are doubtful; see the notes after them.", "values": {"formation_energy_eV_per_atom": -0.417, "energy_above_hull_meV_per_atom": 4, "cohesive_energy_eV_per_atom": 4.69, "band_gap_eV": 0.0, "states_at_fermi_level_per_eV_per_atom": 0.31, "unenhanced_sommerfeld_coefficient_mJ_per_K2_per_mol_of_atoms": 0.72, "density_g_per_cm3": 5.99, "volume_Å3_per_atom": 13.15, "magnetic_order": "antiferromagnetic", "kind_of_order_is_decided_in_this_method": false, "net_moment_μB_per_formula_unit": 0.0, "dimensions_of_bonding": 3, "is_polar": false, "nearest_neighbours_Å": {"Co–Al": 2.58, "Sc–Co": 2.58}, "neighbours": {"Sc": "8 Co at 2.58 Å and 6 Al at 2.97 Å", "Co": "4 Al at 2.58 Å, 4 Sc at 2.58 Å and 6 Co at 2.97 Å", "Al": "8 Co at 2.58 Å and 6 Sc at 2.97 Å"}, "lowest_mixture_of_other_formulas": [{"formula": "Sc2Co3Al", "space_group": "P6_3/mmc", "share_of_atoms": 0.75, "formation_energy_eV_per_atom": -0.382, "structure_is_from": "Alexandria"}, {"formula": "CoAl", "space_group": "Pm-3m", "share_of_atoms": 0.25, "formation_energy_eV_per_atom": -0.537, "structure_is_from": "the Materials Project"}], "energy_above_that_mixture_meV_per_atom": 4}, "structure": {"cell": {"a": 5.948}, "sites": [["Sc", "4a", 0, 0, 0], ["Co", "8c", 0.25, 0.25, 0.25], ["Al", "4b", 0.5, 0.5, 0.5]], "relaxed_in": "r²SCAN", "before_relaxation": {"source": "a calculated one from the Open Quantum Materials Database", "space_group": "Fm-3m", "cell": {"a": 5.954}, "sites": [["Sc", "4a", 0, 0, 0], ["Co", "8c", 0.25, 0.25, 0.25], ["Al", "4b", 0.5, 0.5, 0.5]]}}, "notes_on_the_results": {"notes": ["The magnetic order is undecided, since the lowest states are too close to rank with confidence.", "In its magnetic order, a distortion strains the crystal by up to 0.6%, which is averaged out in the structure that is given."]}, "run_times": {"relaxation_and_ground_state": ["The learned potential PET-OMat, first guess at the structure, which DFT may not use (4 atoms): 10 s on 4 vCPUs (AMD EPYC).", "r²SCAN single point, 12 runs: from 4 s (4 atoms, 1,024 k-points, light settings) to 20 s (8 atoms, 512 k-points, spin-polarised, light settings) on 4 vCPUs (AMD EPYC), summing to 2.2 min.", "r²SCAN single point (8 atoms, 2,048 k-points, spin-polarised): 20 s on 16 vCPUs (AMD EPYC).", "r²SCAN relaxation, 4 runs (4 atoms, 9×9×9 k-mesh, spin-polarised, 5 steps): 10 to 11 s each on 4 vCPUs (AMD EPYC), summing to 43 s.", "r²SCAN relaxation, 5 runs (spin-polarised): from 10 s (4 atoms, 16×16×16 k-mesh, 4 steps) to 57 s (8 atoms, 2,048 k-points, 8 steps) on 16 vCPUs (AMD EPYC), summing to 99 s.", "r²SCAN single point with band energies, 3 runs (8 atoms, 2,048 k-points, spin-polarised): from 19 s (bands at 28 k-points) to 36 s (bands at 604 k-points) on 16 vCPUs (AMD EPYC), summing to 86 s.", "Together these used 67 vCPU-minutes."]}}